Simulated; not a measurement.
{"formula": "Ba2RhPdIn4", "space_group": "Amm2", "property": "optical response and colour of a metal", "method": {"name": "r²SCAN", "program": "dft", "known_error": "In our tests on 21 metals, its reflectance near 633 nm missed the measured one by 4 percentage points in the median, but by 19 to 28 in copper, TiN and AuAl₂, and in an earlier test by 38 in VN."}, "notes": ["The spectrum is that of independent particles, without local fields or spin–orbit coupling. The free electrons' damping isn't calculated, but taken as 0.1 eV. The transitions between bands are smeared by 0.1 eV, and their lifetimes, which would smooth peaks and dips, are left out.", "A reflectance is a flat surface's at normal incidence, and the colour is that of its mirror reflection in daylight. They and ε are means over polarisations. The film is free-standing and has that mean ε, and the sunlight is AM1.5G. The sphere is far smaller than the wavelength, and a value for a range is a mean over photon energy.", "The lowest plasmon is taken as the first energy at which ε₁ rises through zero with an ε₂ under 2, or under 5 if that zero is sharp. The strongest peak of energy loss can lie far higher. Over 8 eV ε₁ often grazes zero, so the plasmon can be many eV wide, and another zero could have counted. Its energy hasn't been tested against measurement."], "values": {"unscreened_plasma_energy_of_free_electrons_eV": 3.73, "least_unscreened_plasma_energy_over_polarisations_eV": 3.6, "polarisation_of_plasmon_and_onset": "none, as they are those of the mean ε", "lowest_plasmon_eV": 10.72, "interband_onset_eV": null, "reflectance_percent": {"450 nm": 48, "550 nm": 48, "633 nm": 51, "650 nm": 51}, "permittivity_at_633_nm": {"ε1": -2.1, "ε2": 15}, "interband_ε2": {"0.5 eV": 52, "0.75 eV": 39, "1 eV": 32, "1.25 eV": 24, "1.5 eV": 16, "2 eV": 14, "3 eV": 11, "5 eV": 4.4}, "plasmonic_quality_−ε1/ε2_at_633_nm": 0.15, "colour_CIELAB": {"L*": 75, "a*": 3, "b*": 1, "C*": 3}, "sunlight_absorbed_by_an_opaque_piece_percent": 43, "daylight_through_a_10_nm_film_percent": 34, "width_of_hyperbolic_range_eV": 0.0, "absorption_of_a_small_sphere_in_water_um2_per_um3": {"400 to 700 nm": 21, "700 to 1350 nm": 7.3}, "mean_interband_ε2_from_800_to_2500_nm": 31}, "structure": {"cell": {"a": 8.033, "b": 4.583, "c": 11.589}, "sites": [["Ba", "2a", 0, 0, 0], ["Ba", "2b", 0.5, 0, 0.0965], ["Rh", "2a", 0, 0, 0.2623], ["Pd", "2b", 0.5, 0, 0.8263], ["In", "4c", 0.1897, 0, 0.7161], ["In", "4c", 0.3027, 0, 0.3792]], "relaxed_in": "r²SCAN", "starting_structure": "a calculated one from the Open Quantum Materials Database"}, "ground_state": {"method": "r²SCAN", "program": "dft", "energy_above_hull_meV_per_atom": 0, "magnetic_order": "none"}, "notes_on_the_results": {"notes": ["The free electrons' plasma energy is 3.73 eV (3.7 along a, 3.9 along b and 3.6 along c). With the transitions between bands, the lowest plasmon lies at 10.72 eV, where the mean ε₁ rises through zero and ε₂, with the free electrons' part, is 0.79.", "The mean ε₂ of the transitions between bands is already over 1 at 0.3 eV, the lowest energy that is looked at, so no onset is given. A clear window, in which it stays under 1 just above the plasmon, is looked for only where the plasmon lies under 5 eV.", "At 633 nm, by axis, ε is 0.89 + 11i along a, −3.7 + 14i along b and −3.5 + 18i along c. Depending on the polarisation, it reflects 43% along a, 54% along b and 56% along c, a contrast of 13 points.", "The absorption of a small sphere of it in water has no strong, clear peak between 0.5 and 5 eV, but rises to 93 μm² per μm³ by 5 eV. The sphere's plasmon needs ε₁ near −3.5 and a small ε₂.", "From 1.82 eV to 2.91 eV, ε₁ is negative for one polarisation and positive for another, and that is the widest of several such stretches. But to count as hyperbolic it has to be larger in size than ε₂ in both, and no such range is 0.05 eV wide. Within that stretch it comes nearest at 2.40 eV, where ε is 3.3 + 12i along a, −0.07 + 11i along b and −4.7 + 12i along c."]}, "run_times": {"this_property": ["r²SCAN single point with independent-particle optics (8 atoms, 288 k-points, 79 empty bands, k·p interpolation between the k-points): 70 min on 4 vCPUs (AMD EPYC)."]}}